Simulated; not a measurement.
{"formula": "HfGeBr6", "space_group": "C2/m", "property": "band gap", "method": {"name": "HSE06, without phonons or spin–orbit coupling, but for the values that name the coupling", "program": "dft", "known_error": "In our tests on 31 oxides and halides of Zn, Cd, Ga, In, Ge, Sn or Sb, HSE06's gap was nearly always narrower than the measured one, by 0.55 eV on average."}, "notes": ["HSE06's band edges were sought on its k-mesh, at points where the ground state's bands lie at or near their edges, and where its own levels pointed to a narrower gap. So a place that symmetry doesn't fix is usually taken from those bands, and is only rough.", "The change that spin–orbit coupling makes to the gap is from HSE06 made self-consistent with it.", "Coordinates of k are in the reciprocal axes of the conventional cell."], "values": {"band_gap_eV": 3.12, "gap_type": "indirect", "valence_top_at": "zone-boundary point k = (0, 0, 0.5)", "conduction_bottom_at": "near k = (0.53, 0.08, 0.03)", "least_direct_gap_eV": 3.16, "least_direct_gap_at": "zone-boundary point k = (0, 0, 0.5)", "band_gap_with_spin_orbit_eV": 3.05, "gap_type_with_spin_orbit": "indirect, but nearly direct", "least_direct_gap_with_spin_orbit_eV": 3.08}, "structure": {"cell": {"a": 6.68, "b": 11.508, "c": 6.654, "beta": 108.04}, "sites": [["Hf", "2a", 0, 0, 0], ["Ge", "2d", 0, 0.5, 0.5], ["Br", "4i", 0.2443, 0, 0.7636], ["Br", "8j", 0.2342, 0.1602, 0.2403]], "relaxed_in": "r²SCAN+rVV10", "starting_structure": "a calculated one from the Alexandria database"}, "ground_state": {"method": "r²SCAN+rVV10", "program": "dft", "energy_above_hull_meV_per_atom": 52, "band_gap_eV": 2.56, "band_gap_with_spin_orbit_eV": 2.49, "magnetic_order": "none"}, "notes_on_the_results": {"notes": ["The remaining notes are on the crystal's structure and ground state.", "The crystal lies 52 meV per atom above another structure of this formula, one from our own calculations in space group R3."]}, "run_times": {"this_property": ["HSE06 single point with band energies, 2 runs (8 atoms): 15 s (36 k-points, bands at 6 k-points) and 17 s (3×3×3 k-mesh, bands at 3 k-points) on 16 vCPUs (Intel Xeon).", "HSE06+SOC single point with band energies (8 atoms, 3×3×3 k-mesh, bands at 3 k-points): 1.7 min on 16 vCPUs (Intel Xeon).", "Together these used 36 vCPU-minutes."]}}